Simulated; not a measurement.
{"formula": "ZnAl2Te2Se2", "space_group": "C2", "property": "phonon spectrum", "method": {"name": "harmonic phonons by finite displacements in r²SCAN+rVV10", "program": "The DFT code for the forces and phonopy 4.13 for the dynamical matrices, with our own scripts for the force constants, their interpolation and the sums", "known_error": "In our tests of r²SCAN on insulators without moments, the highest optical frequency at Γ, without any longitudinal shift, was typically 1.3% from the measured one (91 crystals) and the entropy at 298 K 1.2% (62), with nine in ten within about 6 and 4%, but one soft polar mode was 30% too low. Those tests had phonopy's usual interpolation, and not this one, which hasn't been tested against measurement. It's least sure for the softest sound waves, which it can make too stiff or too soft, and so for the displacements, above all in layers, chains or molecules."}, "notes": ["The force constants are from frozen waves at 6 distinct wavevectors, on a superlattice that is at least 11 Å across.", "The LO–TO splitting is from Born charges and ε∞ found by perturbation theory with r²SCAN.", "The optical frequencies at Γ are without the shift of the longitudinal modes.", "The sums over the modes are given whether or not the crystal survives to each temperature, and leave out anharmonicity and thermal expansion.", "An instability between the calculated wavevectors could be missed, as could a weak one to a uniform strain.", "The Debye temperature is that of a Debye spectrum with the same mean frequency, and can lie far from the usual one, which rests on the sound waves.", "Wavevectors q are in the reciprocal axes of the conventional cell. After ≡ comes the shortest equivalent one.", "The values leave out spin–orbit coupling.", "The remaining notes are on the crystal's structure and ground state.", "The gap in r²SCAN+rVV10 is typically 20 to 30% too narrow, by our tests.", "With spin–orbit coupling a gap in r²SCAN+rVV10 is usually too narrow, so it needn't be nearer the real one than the gap without."], "structure": {"cell": {"a": 8.093, "b": 11.251, "c": 5.802, "beta": 133.95}, "sites": [["Zn", "2a", 0, 0, 0], ["Al", "2a", 0, 0.4973, 0], ["Al", "2b", 0, 0.2659, 0.5], ["Te", "4c", 0.229, 0.6386, 0.4951], ["Se", "4c", 0.2446, 0.3739, -0.0015]], "relaxed_in": "r²SCAN+rVV10", "starting_structure": "a calculated one from the Open Quantum Materials Database"}, "values": {"has_imaginary_modes": false, "highest_frequency_cm-1": 379, "optical_frequencies_at_gamma_cm-1": [67, 78, 89, 98, 111, 113, 132, 158, 173, 181, 181, 197, 301, 304, 322, 341, 350, 358], "highest_longitudinal_frequency_at_gamma_cm-1": 375, "frequencies_at_zone_boundary_cm-1": {"q = (0, 0, 1/2)": [43, 49, 58, 64, 70, 76, 89, 90, 129, 140, 164, 174, 174, 187, 196, 297, 327, 329, 349, 354, 366], "q = (1/2, 1/2, 0)": [45, 63, 66, 72, 80, 88, 96, 101, 116, 133, 142, 172, 180, 183, 197, 300, 318, 329, 332, 348, 377], "q = (1/2, 1/2, 1/2)": [47, 61, 69, 76, 81, 84, 88, 105, 113, 132, 147, 168, 182, 185, 196, 301, 304, 333, 339, 358, 371], "q = (1, 0, 1/2)": [47, 50, 53, 58, 63, 80, 85, 107, 116, 150, 164, 169, 178, 183, 197, 298, 326, 328, 343, 353, 374], "q = (1, 0, 0) ≡ (0, 1, 0)": [55, 61, 63, 68, 74, 80, 85, 94, 101, 129, 162, 173, 174, 182, 197, 296, 320, 331, 356, 365, 379]}, "dispersion_cm-1": {"(ζ, 0, 0)": {"ζ = 0": [0, 0, 0, 67, 79, 89, 98, 111, 113, 132, 158, 173, 181, 190, 197, 301, 317, 323, 342, 350, 375], "ζ = 1/4*": [35, 36, 48, 66, 80, 85, 99, 104, 116, 131, 154, 176, 178, 188, 196, 299, 318, 325, 341, 346, 375], "ζ = 1/2*": [50, 61, 64, 67, 83, 87, 95, 104, 114, 132, 145, 170, 180, 183, 198, 299, 320, 329, 332, 348, 377], "ζ = 3/4*": [54, 60, 70, 72, 76, 78, 93, 96, 107, 133, 154, 168, 176, 187, 196, 300, 322, 326, 344, 359, 378], "ζ = 1": [55, 61, 63, 68, 74, 80, 85, 94, 101, 129, 162, 173, 174, 182, 197, 296, 320, 331, 356, 365, 379]}, "(0, ζ, 0)": {"ζ = 0": [0, 0, 0, 67, 78, 89, 98, 112, 113, 133, 159, 173, 181, 181, 202, 304, 322, 333, 341, 357, 358], "ζ = 1/4*": [18, 19, 27, 67, 77, 87, 96, 110, 110, 133, 160, 174, 179, 181, 202, 302, 322, 332, 345, 356, 361], "ζ = 1/2*": [35, 36, 51, 68, 76, 82, 91, 104, 106, 134, 163, 174, 174, 182, 200, 299, 321, 332, 353, 356, 369], "ζ = 3/4*": [49, 51, 66, 67, 75, 81, 84, 97, 102, 132, 164, 173, 173, 182, 198, 297, 320, 331, 356, 362, 376], "ζ = 1": [55, 61, 63, 68, 74, 80, 85, 94, 101, 129, 162, 173, 174, 182, 197, 296, 320, 331, 356, 365, 379]}, "(0, 0, ζ)": {"ζ = 0": [0, 0, 0, 67, 79, 89, 98, 111, 113, 132, 158, 176, 181, 186, 197, 301, 310, 328, 346, 350, 374], "ζ = 1/8*": [20, 27, 35, 66, 77, 86, 98, 104, 118, 132, 158, 175, 181, 188, 196, 300, 311, 330, 345, 349, 373], "ζ = 1/4*": [36, 52, 59, 63, 73, 80, 90, 99, 124, 131, 161, 172, 180, 190, 194, 299, 314, 335, 340, 352, 369], "ζ = 3/8*": [44, 53, 62, 67, 69, 76, 81, 97, 129, 134, 165, 170, 177, 189, 194, 298, 320, 334, 343, 356, 365], "ζ = 1/2": [43, 49, 58, 64, 70, 76, 89, 90, 129, 140, 164, 174, 174, 187, 196, 297, 327, 329, 349, 354, 366]}}, "density_of_states": {"bin_width_cm-1": 20, "percent_of_modes": [0, 1, 8, 15, 11, 6, 5, 5, 9, 11, 0, 0, 0, 0, 3, 5, 8, 7, 5]}, "mean_frequency_cm-1": 178, "mean_frequency_by_element_cm-1": {"Zn": 136, "Al": 298, "Te": 111, "Se": 144}, "debye_temperature_of_the_mean_frequency_K": 341, "widest_gap_cm-1": 94, "branch_groups": [{"branches": 15, "range_cm-1": [0, 202], "kinetic_energy_percent": {"Te": 38, "Se": 36, "Zn": 20}}, {"branches": 6, "range_cm-1": [296, 379], "kinetic_energy_percent": {"Al": 85}}], "zero_point_energy_meV_per_atom": 33.0, "vibrational_free_energy_meV_per_atom": {"50 K": 32, "100 K": 27, "200 K": 6, "298 K": -25, "600 K": -164, "1000 K": -407}, "vibrational_entropy_J_per_K_mol_atoms": {"50 K": 5.1, "100 K": 13.4, "200 K": 26.2, "298 K": 35.1, "600 K": 51.8, "1000 K": 64.4}, "isochoric_heat_capacity_J_per_K_mol_atoms": {"50 K": 8.6, "100 K": 15.4, "200 K": 21.2, "298 K": 23.0, "600 K": 24.4, "1000 K": 24.8}, "isochoric_specific_heat_at_298_K_J_per_g_K": 0.303, "mean_on_site_force_constant_N_per_m": {"Zn": 85, "Al": 155, "Te": 126, "Se": 125}, "rms_displacement_along_one_axis_at_298_K_Å": {"Zn": 0.12, "Al": 0.105, "Te": 0.103, "Se": 0.105}, "rms_displacement_along_one_axis_at_0_K_Å": {"Zn": 0.05, "Al": 0.053, "Te": 0.04, "Se": 0.045}, "rms_displacement_by_axis_at_298_K_Å": {"Zn": {"a": 0.121, "b": 0.123, "c": 0.12}, "Al": {"a": 0.102, "b": 0.103, "c": 0.105}, "Te": {"a": 0.102, "b": 0.107, "c": 0.1}, "Se": {"a": 0.098, "b": 0.104, "c": 0.107}}}, "ground_state": {"method": "r²SCAN+rVV10", "program": "dft", "energy_above_hull_meV_per_atom": 21, "magnetic_order": "none"}, "notes_on_the_results": {"notes": ["For the interpolation, each force constant, apart from the dipoles' part, which is summed by Ewald's method, is shared among its pair's periodic images, with weights that fall as the seventh power of their distance, and the shares are then adjusted to meet Born and Huang's conditions of rotational invariance and zero stress. That leaves the modes at the superlattice's own wavevectors as they were calculated.", "The zone's boundary is listed only where a wave doubles the cell. The softest mode there has 61% of its kinetic energy on Te, 15% on Zn and 15% on Se.", "The dispersion's lines are in the reciprocal axes of the conventional cell, and run from Γ up to the wave that doubles the primitive cell. A point with * is interpolated, which is least sure for the lowest branches, and can make a real mode imaginary, or an imaginary one real. At ζ = 0 the longitudinal modes have their shift for that direction."]}, "run_times": {"this_property": ["r²SCAN+rVV10 single point, 25 runs (7 atoms, 128 k-points): 18 to 68 s each on 4 vCPUs, summing to 14 min.", "r²SCAN+rVV10 single point, 78 runs (14 atoms, 64 k-points): 10 to 37 s each on 16 vCPUs, summing to 23 min.", "r²SCAN DFPT permittivity and Born charges with their ground state (7 atoms, 75 k-points, 288-point k-mesh for the density and further k-points of its own for the field's response): 51 s on 16 vCPUs (AMD EPYC).", "phonopy, phonon spectrum and thermal properties from given force constants (7 atoms): 2 s on 4 vCPUs (AMD EPYC).", "phonopy, phonon spectrum and thermal properties from given force constants (7 atoms): 8 s on 1 vCPU (Intel Xeon).", "phonopy, phonon density of states from given force constants (7 atoms): 3 s on 1 vCPU (Intel Xeon).", "phonopy, phonon dispersion from given force constants (7 atoms): 1 s on 1 vCPU (Intel Xeon).", "Together these used 7.2 vCPU-hours."]}}